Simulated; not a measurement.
{"formula": "Ca2ScRh4Sb3", "space_group": "P-4m2", "property": "optical response and colour of a metal", "method": {"name": "r²SCAN", "program": "dft", "known_error": "In our tests on 21 metals, its reflectance near 633 nm missed the measured one by 4 percentage points in the median, but by 19 to 28 in copper, TiN and AuAl₂, and in an earlier test by 38 in VN."}, "notes": ["The spectrum is that of independent particles, without local fields or spin–orbit coupling. The free electrons' damping isn't calculated, but taken as 0.1 eV. The transitions between bands are smeared by 0.1 eV, and their lifetimes, which would smooth peaks and dips, are left out.", "A reflectance is a flat surface's at normal incidence, and the colour is that of its mirror reflection in daylight. They and ε are means over polarisations. The film is free-standing and has that mean ε, and the sunlight is AM1.5G. The sphere is far smaller than the wavelength, and a value for a range is a mean over photon energy.", "The lowest plasmon is taken as the first energy at which ε₁ rises through zero with an ε₂ under 2, or under 5 if that zero is sharp. The strongest peak of energy loss can lie far higher. Over 8 eV ε₁ often grazes zero, so the plasmon can be many eV wide, and another zero could have counted. Its energy hasn't been tested against measurement."], "structure": {"cell": {"a": 4.298, "c": 11.28}, "sites": [["Ca", "2g", 0, 0.5, 0.2585], ["Sc", "1a", 0, 0, 0], ["Rh", "1c", 0.5, 0.5, 0.5], ["Rh", "1d", 0, 0, 0.5], ["Rh", "2g", 0, 0.5, 0.8598], ["Sb", "1b", 0.5, 0.5, 0], ["Sb", "2g", 0, 0.5, 0.6327]], "relaxed_in": "r²SCAN", "starting_structure": "a calculated one from the Alexandria database"}, "values": {"unscreened_plasma_energy_of_free_electrons_eV": 2.71, "polarisation_of_plasmon_and_onset": "none, as they are those of the mean ε", "lowest_plasmon_eV": 14.36, "interband_onset_eV": null, "reflectance_percent": {"450 nm": 45, "550 nm": 43, "633 nm": 49, "650 nm": 49}, "permittivity_at_633_nm": {"ε1": 1.4, "ε2": 12}, "interband_ε2": {"0.5 eV": 65, "0.75 eV": 42, "1 eV": 22, "1.25 eV": 19, "1.5 eV": 13, "2 eV": 12, "3 eV": 12, "5 eV": 6.7}, "colour_CIELAB": {"L*": 73, "a*": 2, "b*": 0, "C*": 2}, "sunlight_absorbed_by_an_opaque_piece_percent": 49, "daylight_through_a_10_nm_film_percent": 33, "width_of_hyperbolic_range_eV": 0.0, "absorption_of_a_small_sphere_in_water_um2_per_um3": {"400 to 700 nm": 18, "700 to 1350 nm": 7.4}, "mean_interband_ε2_from_800_to_2500_nm": 30}, "ground_state": {"method": "r²SCAN", "program": "dft", "energy_above_hull_meV_per_atom": 50, "magnetic_order": "none"}, "notes_on_the_results": {"notes": ["The free electrons' plasma energy is 2.71 eV (2.7 across c and 2.8 along c). The mean ε₁ first rises through zero at 1.46 eV, but with an ε₂ of 14 that is too damped to count as a plasmon. The lowest zero that is sharp, or has little loss, is the plasmon at 14.36 eV.", "The mean ε₂ of the transitions between bands is already over 1 at 0.3 eV, the lowest energy that is looked at, so no onset is given. A clear window, in which it stays under 1 just above the plasmon, is looked for only where the plasmon lies under 5 eV.", "At 633 nm, by axis, ε is 6.8 + 13i across c and −9.2 + 11i along c. Depending on the polarisation, it reflects 41% across c and 65% along c, a contrast of 24 points.", "The absorption of a small sphere of it in water has no strong, clear peak between 0.5 and 5 eV, but rises to 57 μm² per μm³ by 5 eV. The sphere's plasmon needs ε₁ near −3.5 and a small ε₂.", "From 4.96 eV to 6.54 eV, ε₁ is negative for one polarisation and positive for another, and that is the widest of several such stretches. But to count as hyperbolic it has to be larger in size than ε₂ in both, and no such range is 0.05 eV wide. Within that stretch it comes nearest at 5.16 eV, where ε is 1.1 + 6.0i across c and −1.3 + 7.2i along c."]}, "run_times": {"this_property": ["r²SCAN single point with independent-particle optics (10 atoms, 294 k-points, 147-point k-mesh for the optics, 169 bands, k·p interpolation between the k-points): 3.0 min on 4 vCPUs (Intel Xeon)."]}}